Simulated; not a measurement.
{"formula": "NaHIBr", "space_group": "Cm", "property": "effective masses", "method": {"name": "r²SCAN+rVV10 without spin–orbit coupling or phonons, as the bare bands' conductivity masses, averaged over each edge's carriers at 300 K", "program": "The DFT code and BoltzTraP2 26.3.1", "known_error": "In our tests against HSE06 with spin–orbit coupling, r²SCAN's mean masses were 8% off for the electrons of 12 semiconductors and 13% off for the holes of nine, which were mostly too light."}, "notes": ["A carrier's mass is the harmonic mean over directions.", "The distance to the next band is the least at one k-point, among the states within 0.1 eV of the edge.", "Spin–orbit coupling on its heavy atoms can change the masses markedly.", "Coordinates of k are in the reciprocal axes of the conventional cell.", "The remaining notes are on the crystal's structure and ground state.", "The gap of a halide in r²SCAN+rVV10 is typically 25 to 35% too narrow, by our tests.", "With spin–orbit coupling a gap in r²SCAN+rVV10 is usually too narrow, so it needn't be nearer the real one than the gap without."], "caution": "The crystal's structure or ground state is in some doubt; see the notes after the results.", "structure": {"cell": {"a": 7.329, "b": 4.788, "c": 7.483, "beta": 122.49}, "sites": [["Na", "2a", 0, 0, 0], ["H", "2a", 0.492, 0, 0.4588], ["I", "2a", 0.4875, 0, 0.7111], ["Br", "2a", 0.4767, 0, 0.2247]], "relaxed_in": "r²SCAN+rVV10", "starting_structure": "a calculated one from the Alexandria database"}, "values": {"electron_mass_mₑ": 0.42, "electron_masses_by_direction_mₑ": {"along c": 0.15, "along b": 2.9, "normal to the bc plane": 7.4}, "electron_density_of_states_mass_mₑ": 1.8, "effective_density_of_conduction_states_at_300_K_per_cm3": 6.2e+19, "conduction_bottom_at": "zone-boundary point k = (1, 0, −1)", "distance_to_the_next_conduction_band_eV": 1.45, "hole_mass_mₑ": 2.0, "hole_masses_by_direction_mₑ": {"at 11° from a": 1.1, "along b": 2.1, "at 11° from the normal to the ab plane": 5.6}, "hole_density_of_states_mass_mₑ": 2.5, "effective_density_of_valence_states_at_300_K_per_cm3": 9.7e+19, "valence_top_at": "Γ", "distance_to_the_next_valence_band_eV": 0.01}, "ground_state": {"method": "r²SCAN+rVV10", "program": "dft", "energy_above_hull_meV_per_atom": 68, "magnetic_order": "none"}, "notes_on_the_results": {"notes": ["The remaining notes are on the crystal's structure and ground state.", "The crystal's relaxation moved far from the starting structure."]}, "run_times": {"this_property": ["r²SCAN+rVV10 single point with band energies, 6 runs (4 atoms, 96 k-points): from 6 s (bands at 1 k-point) to 18 s (bands at 320 k-points) on 4 vCPUs (Intel Xeon), summing to 88 s.", "BoltzTraP2, band interpolation and Boltzmann transport (4 atoms, 4 bands, 664 irreducible k-points): 10 s on 4 vCPUs (AMD EPYC).", "Together these used 6.5 vCPU-minutes."]}}